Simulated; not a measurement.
{"formula": "TbPdSn", "space_group": "Pnma", "property": "relaxed structure and formation energy", "method": {"name": "r²SCAN", "program": "our DFT code", "known_error": "On compounds of trivalent lanthanides with 4f in the core in our tests, it missed measured volumes by 1.5% and five formation enthalpies by 0.1 eV per atom on average. Its competing phases and elements may have used one too. Put on one zero, their energies agreed within 0.13 meV per atom in nine of ten, but about one magnetic run in fifty ended in another state."}, "notes": ["A learned potential took the relaxation's first steps, and DFT finished it. No distortion of lower symmetry was looked for, except any that an order of spins or orbitals brings, so the crystal may be unstable against one.", "The values with spin–orbit coupling rest on a further run, with no atom moved. All the others leave it out. The coupling's change in the states at the Fermi level is from a coarse mesh of k-points, which in our tests left it up to 0.06 per eV per atom off.", "The hull is built from a list of measured and predicted phases of these elements, in the same method. Most of those were relaxed by a learned potential and then loosely by DFT, which in a few left the potential's cell as it was.", "The states at the Fermi level are averaged over about 0.1 eV.", "A real form can lie above another if it is made at high pressure or temperature. DFT can also misrank two forms, as r²SCAN puts rutile above anatase, and hcp Co above bcc.", "Tb is calculated as trivalent, with its 4f electrons held in the core, so their moment and levels are left out. Its PAW file is pslibrary's, regenerated with an added f projector that was set by agreement with VASP.", "Holding 4f in the core leaves false steps in formation energy from one lanthanide to the next. The energy above the hull mostly cancels these steps. r²SCAN puts grey tin, the reference for Sn, about 0.1 eV per atom too far below white tin, the metal (against the real difference in Mehl et al., arXiv:2010.07168). So a metal's formation energy can be about 0.1 eV too high for each Sn atom, as our fit to measured intermetallics also finds, with a wide scatter. That changes its energy above the hull only where elemental Sn is a competing phase. A frozen 4f shell overstates the lanthanides' contraction. In our r²SCAN tests against measured cells, insulators' volumes were typically 2% too large with Pr or Nd and 1 to 2% too small with Dy to Tm, against 0.5% too large with Y, La or Lu.", "Its values with spin–orbit coupling are our DFT code's without it, plus the changes that VASP finds in r²SCAN, since our DFT code can't add it with our PAW files that hold 4f electrons in the core."], "values": {"formation_energy_eV_per_atom": -0.993, "energy_above_hull_meV_per_atom": 7, "band_gap_eV": 0.0, "states_at_fermi_level_per_eV_per_atom": 0.45, "unenhanced_sommerfeld_coefficient_mJ_per_K2_per_mol_of_atoms": 1.06, "density_g_per_cm3": 9.62, "volume_Å3_per_atom": 22.11, "magnetic_order_without_4f_moments": "none", "formation_energy_with_spin_orbit_eV_per_atom": -0.987, "band_gap_with_spin_orbit_eV": 0.0, "states_at_fermi_level_with_spin_orbit_per_eV_per_atom": 0.45, "dimensions_of_bonding": 3, "is_polar": false, "nearest_neighbours_Å": {"Pd–Sn": 2.68, "Tb–Pd": 3.1}, "neighbours": {"Tb": "6 Pd at 3.10 to 3.36 Å, 6 Sn at 3.19 to 3.31 Å and 2 Tb at 3.68 Å", "Pd": "4 Sn (2 at 2.68, 1 at 2.71 and 1 at 2.88 Å) and 6 Tb at 3.10 to 3.36 Å", "Sn": "4 Pd (2 at 2.68, 1 at 2.71 and 1 at 2.88 Å) and 6 Tb at 3.19 to 3.31 Å"}, "shortest_distances_of_other_pairs_Å": {"Sn–Sn": 3.91, "Pd–Pd": 3.96}, "lowest_mixture_of_other_formulas": [{"formula": "TbPd2Sn", "space_group": "P6_3/mmc", "share_of_atoms": 0.533, "formation_energy_eV_per_atom": -0.922, "structure_is_by_analogy": true}, {"formula": "Tb3PdSn3", "space_group": "C2/m", "share_of_atoms": 0.467, "formation_energy_eV_per_atom": -0.907, "structure_is_from": "Alexandria"}], "energy_above_that_mixture_meV_per_atom": -78}, "structure": {"cell": {"a": 7.237, "b": 4.624, "c": 7.926}, "sites": [["Tb", "4c", 0.0097, 0.25, 0.2069], ["Pd", "4c", 0.2975, 0.25, 0.9166], ["Sn", "4c", 0.195, 0.25, 0.588]], "relaxed_in": "r²SCAN", "before_relaxation": {"source": "a calculated one from the Materials Project", "space_group": "Pnma", "cell": {"a": 7.231, "b": 4.622, "c": 7.957}, "sites": [["Tb", "4c", 0.0089, 0.25, 0.2067], ["Pd", "4c", 0.2959, 0.25, 0.9162], ["Sn", "4c", 0.1946, 0.25, 0.5876]]}}, "measured": ["The measured magnetic order is antiferromagnetic, down to 4.2 K, by magnetic susceptibility (Adroja and Malik, Physical Review B, 1992). The calculation holds the 4f electrons of Tb in the core, and so leaves out their moments.", "The measured Néel temperature is 23.5 K, by magnetic susceptibility (Adroja and Malik, Physical Review B, 1992). The calculation holds the 4f electrons of Tb in the core, and so leaves out their moments.", "A real order can be non-collinear, or repeat over a longer distance than any of the few arrangements that are calculated."], "notes_on_the_results": {"notes": ["The formation energy is relative to hcp Tb (taken without spin, though weak 5d moments would lower it by about 20 meV per atom), fcc Pd (ferromagnetic in r²SCAN, unlike the real metal; the moments lower it by about 10 meV per atom) and grey Sn.", "The crystal lies 7 meV per atom above another structure of this formula, one built by analogy with a form of TbPtSn, in space group P-62m. That structure has a formation energy of −1.000 eV per atom and 21.7 Å³ per atom, and is listed with 9 atoms in its primitive cell. On its own mesh of k-points, that structure's gap is zero in r²SCAN.", "The TbPd₂Sn in the mixture lies 21 meV per atom below a measured form, which is in space group Fm-3m (COD 1523488).", "The relaxed crystal is itself among the listed phases, one from the Materials Project, and the Materials Project or the COD lists a sample in its space group.", "No lower state came from starting with parallel or opposed spins."]}, "run_times": {"relaxation_and_ground_state": ["The learned potential PET-OMat, first guess at the structure, which DFT may not use (12 atoms): 17 s on 4 vCPUs (AMD EPYC).", "Our DFT code, r²SCAN single point, 8 runs (12 atoms): from 16 s (54 k-points, spin-polarised) to 43 s (128 k-points, spin-polarised, light settings) on 4 vCPUs (AMD EPYC), summing to 3.9 min.", "Our DFT code, r²SCAN single point, 3 runs (spin-polarised, light settings): from 13 s (12 atoms, 128 k-points) to 24 s (24 atoms, 64 k-points) on 16 vCPUs (AMD EPYC), summing to 60 s.", "Our DFT code, r²SCAN relaxation (12 atoms, 144 k-points, 5 steps): 15 s on 16 vCPUs (AMD EPYC).", "Our DFT code, r²SCAN single point with band energies (12 atoms, 168 k-points, bands at 174 k-points): 19 s on 16 vCPUs (AMD EPYC)."]}}